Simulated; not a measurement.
{"step": "SiN* → N* + Si*", "face": "θ-CuAl₂(001)", "about": "Part of a survey of atoms and small clusters of C, B, Si and P, some with N or O, which a precursor or co-reactant might leave in the thermal atomic layer deposition of CuAl2 on itself. The slab was cut from the crystal at rev-vdW-DF2's lattice (a = 6.044, c = 4.870 Å), and is 7.1 Å thick, with its lowest 55% of atoms held and Al outermost. In rev-vdW-DF2 it had the lowest surface energy of 29 endings of 9 low-index faces that aren't polar, each in its smallest cell, at chemical potentials midway between those of the film's equilibria with its two neighbouring solids. In rev-vdW-DF2's tests of this slab with Cl, CO and an adatom, a finer k-mesh than the energies' moved an energy of adsorption by up to 0.07 eV (5.8%), a wider cell (where the site was the same) by 0.02 eV (1.8%), and more held layers by 0.10 eV (8.0%), where the percentages are of those energies' mean size. The film is taken to be this form of the crystal, though it may grow in another, or be amorphous.", "method": "Plane-wave PAW DFT in our DFT code. rev-vdW-DF2 made the structures and vibrations, from starts that learned potentials proposed, and r²SCAN+rVV10, optB88-vdW and RPBE are single points on those structures. optB88-vdW is close kin to rev-vdW-DF2, so their agreement shows little, and RPBE has no dispersion, so it binds large fragments too weakly. A star marks what is adsorbed. Each fragment is alone in its cell on a clean face, where a film that grows is crowded and rough. Energies are electronic, with no zero-point energy unless they say so. The slab is Al64Cu24, with its lowest 48 atoms held, in a cell of 1.46 nm² by 22.5 Å, with a dipole correction. Its k-mesh is 3×3 for structures and 3×3 for energies, which are extrapolated from a Gaussian smearing of 0.2 eV. Each energy had a search for lower electronic states. rev-vdW-DF2's also tested for a magnet, and the other methods have spin only where it found one. Wavenumbers are with the slab held still, so by the reduced mass the stretch of a bond to one of its atoms is too low, by up to about half where that atom is much the lighter. Reactants and products are each at their lowest found, and apart, from runs that aren't among those timed here. Atoms count as bonded within 1.22 times the sum of their covalent radii plus 0.1 Å, and hollows of different stacking aren't told apart.", "search": "The learned potential PET-MAD began 18 scans and 40 guesses with the bonds half made, and refined the lowest, which it also tried at 24 other places. Another learned potential climbed from 32 copies of the lowest tops. DFT tried 2 of the lowest paths, and a lower one may exist. Moves between sites and conformers are taken to be faster than the step. One calculator jumped between all these structures, which is the likely cause of any warning on its trajectory's energy.", "known_errors": ["Against 15 barriers of small molecules on Ru, Rh, Ir and NiAl, derived from measurements (three are those of functionals that match molecular beams, one of them RPBE), the mean absolute error was 0.41 eV (46% of the mean size) in rev-vdW-DF2, 0.50 (55%) in r²SCAN+rVV10, 0.35 (39%) in optB88-vdW and 0.16 (18%) in RPBE. On average rev-vdW-DF2 put the 7 from the gas 0.56 eV (77%) too low, the 5 splittings on the surface 0.29 eV (31%) too low and the 3 recombinations 0.28 eV (22%) too high. In rev-vdW-DF2, 29 differences between them of over 0.2 eV (0.87 on average) were 58% off, and 86% had the right sign. So rev-vdW-DF2 missed our pass mark (0.2 eV and 25%, with differences under 50% off and 85% right in sign). RPBE met it. Trends between faces are barely tested. No measured case had a halogen, a precursor or a large ligand, or was on Mo or a silicide.", "No measured case had B, Si, P, a bare cluster or a C–C scission, and the error in an energy of formation grows with each atom.", "A random 162 steps were searched again on PET-MAD alone, about three times as hard and from another seed. In rev-vdW-DF2 its top was over 0.1 eV lower (about 14% of a typical barrier) in 24, and that much higher in 11. Only 10 of the lower ones were converged saddles that lead to the products, and those were at most 0.5 eV lower.", "As a test of the program alone, VASP made r²SCAN+rVV10 single points on the same structures for 1099 steps of smaller fragments without spin. Its barriers differed from our DFT code's by a mean 0.004 eV (0.6% of their mean size), and by at most 0.03."], "outcome": "The top is a saddle that was converged on DFT's forces, with a negative curvature along its mode. DFT relaxations from its two sides gave the structures before and after it. Those could stop at 0.05 eV/Å, so either may be a shelf and no true minimum.", "top_above_the_reactants_eV": {"rev-vdW-DF2": 0.42, "r²SCAN+rVV10": 0.48, "optB88-vdW": 0.47, "RPBE": 0.3, "range": "0.18 eV, 43% of their mean size (0.06 eV without RPBE)"}, "reaction_energy_eV": {"rev-vdW-DF2": -0.86, "r²SCAN+rVV10": -0.91, "optB88-vdW": -0.87, "RPBE": -1.04, "range": "0.18 eV, 20% of their mean size (0.05 eV without RPBE)", "signs": "agree"}, "rates": {"about": "By transition-state theory, at kT/h over the highest in free energy of the top and the two sides, with no tunnelling, diffusion or count of equivalent paths. Where two fragments meet, a constant is per site, and is to be multiplied by both coverages. The adsorbate's atoms vibrate harmonically on a rigid slab, with imaginary modes and those under 50 cm⁻¹ raised to that, which understates the entropy of what is loosely bound.", "°C": [200, 300, 400], "forward": {"rev-vdW-DF2_zero_point_change_to_the_top_eV": -0.04, "rev-vdW-DF2_prefactor_over_the_top_at_300_°C_per_s": "9.7e+12", "log10_rate_constant_per_s": {"rev-vdW-DF2": [8.9, 9.7, 10.2], "r²SCAN+rVV10": [8.3, 9.2, 9.8], "optB88-vdW": [8.4, 9.2, 9.8], "RPBE": [10.2, 10.8, 11.1], "range": [1.9, 1.6, 1.3], "range_without_RPBE": [0.6, 0.5, 0.4]}}, "backward": {"rev-vdW-DF2_zero_point_change_to_the_top_eV": -0.04, "rev-vdW-DF2_prefactor_over_the_top_at_300_°C_per_s": "8.5e+12", "log10_rate_constant_per_s": {"rev-vdW-DF2": [-0.3, 2.0, 3.7], "r²SCAN+rVV10": [-1.5, 1.1, 2.9], "optB88-vdW": [-1.0, 1.5, 3.2], "RPBE": [-1.0, 1.5, 3.2], "range": [1.2, 0.9, 0.8], "range_without_RPBE": [1.2, 0.9, 0.8]}}}, "in_rev-vdW-DF2": {"apart": {"SiN*": "N to 2 Al and 1 Cu; Si to 2 Al and 1 Cu", "N*": "N to 3 Al", "Si*": "Si to 4 Al and 1 Cu"}, "along_the_path": {"before": {"eV_against_the_top_on_the_structures_mesh": -0.02, "parting_N1–Si2_Å": 1.97, "bonded": "N to 3 Al; Si to 4 Al and 1 Cu"}, "top": {"eV_against_the_top_on_the_structures_mesh": 0.0, "parting_N1–Si2_Å": 2.18, "bonded": "N to 3 Al; Si to 4 Al and 1 Cu"}, "after": {"eV_against_the_top_on_the_structures_mesh": -0.77, "parting_N1–Si2_Å": 3.24, "bonded": "N to 3 Al; Si to 4 Al and 1 Cu"}}, "at_the_top": {"bonds_to_the_slab_Å": {"N1–Al(s)": [1.9, 1.94, 1.97], "Si2–Cu(s)": [2.54], "Si2–Al(s)": [2.61, 2.62, 2.63, 2.65]}, "own_bonds_Å": {"N1–Si2": 2.18}, "bader_charge_e": -2.67, "bader_charges_e": {"N1": -2.26, "Si2": -0.41}, "work_function_eV": {"clean": 4.06, "with_it": 4.24}, "d_band_centre_of_the_bonded_atoms_when_clean_eV": -3.8, "largest_move_of_a_slab_atom_Å": 0.42, "wavenumbers_cm-1": "77 220 225 303 386 475", "structure_Å": "N1 0.00 0.00 1.03; Si2 2.06 0.57 1.45; Al(s) -1.67 -0.55 0.22; Al(s) 0.16 1.53 -0.07; Al(s) 1.02 -1.44 0.16; Cu(s) 2.25 0.51 -1.08; Al(s) 3.13 2.59 0.11; Al(s) 4.07 -0.64 0.26"}}, "doubts": ["Some of these results are doubtful; see the notes after them."], "notes_on_the_results": {"doubts": ["On a rigid slab the saddle has no imaginary mode, so its lowest one is left out of the rates."]}, "run_times": ["a search for a fragment's poses with the learned potential PET-MAD (90 atoms): 175 s on 16 vCPUs (AMD EPYC).", "a search for a step's saddles with the learned potential PET-MAD (90 atoms): 534 s on 16 vCPUs (AMD EPYC).", "rev-vdW-DF2 search for a saddle and its ends in our DFT code, with the learned potential PET-MAD choosing the steps (90 atoms): 675 s on 16 vCPUs (AMD EPYC).", "rev-vdW-DF2 relaxation of a slab in our DFT code (88 atoms): 45 s on 16 vCPUs (AMD EPYC).", "rev-vdW-DF2 single point on a slab in our DFT code, with a search for lower electronic states, 3 runs (88 to 90 atoms): 23 to 234 s each on 16 vCPUs (AMD EPYC).", "r²SCAN+rVV10 single point on a slab in our DFT code, with a search for lower electronic states, 2 runs (88 to 90 atoms): 96 to 253 s each on 16 vCPUs (AMD EPYC, Intel Xeon).", "optB88-vdW single point on a slab in our DFT code, with a search for lower electronic states, 2 runs (88 to 90 atoms): 29 to 84 s each on 16 vCPUs (AMD EPYC, Intel Xeon).", "RPBE single point on a slab in our DFT code, with a search for lower electronic states, 2 runs (88 to 90 atoms): 28 to 35 s each on 16 vCPUs (AMD EPYC, Intel Xeon).", "searches for saddles and their ends with a learned potential, and not DFT (90 atoms): 15 s on one shared H100.", "rev-vdW-DF2 force constants of an adsorbate by finite differences in our DFT code (90 atoms): 354 s on 16 vCPUs (AMD EPYC)."]}